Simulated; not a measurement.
{"film": "amorphous In–Ga–Zn oxide (In:Ga:Zn = 2:1:3)", "defect": "none", "method": "Plane-wave PAW DFT in VASP 6.6.1, with the potentials In_d, Ga_d_GW, Zn, O and H, at 450 eV, in a periodic amorphous cell of about 72 metal atoms, made self-consistent at the one k-point (¼, ¼, ¼). Each run begins with a rough one in PBEsol, which in a charged cell gives a BRMIX warning, as it starts from neutral atoms. Every run is a single point at a structure that r²SCAN relaxed in our DFT code, in a cell that a learned potential had quenched. The O K edge is the absorption of X-rays by one O's 1s electron, in the dipole approximation, as the mean of three polarisations. The cell is made self-consistent, without spin, with a whole 1s electron or half of one taken from that O and from the cell, in the meta-GGA r²SCAN or LAK. With that density held, the empty levels are found at four special k-points. A line's energy is its level, plus the cost in total energy of the whole hole in the same functional, plus one constant for each method, which puts crystalline ZnO's highest peak at 537.6 eV, the median of seven published spectra, which span 1.1 eV. Lines are Gaussians, 1 eV wide at half height, and there are no vibrations or excitations of a second electron. Everything is for 528 to 548 eV. The edge is where the cross-section first reaches 0.25 Mb, the mean energy is weighted by it, and a peak is a maximum that stands out by 3% of the highest. An initial-state shift is the depth of r²SCAN's 1s level with no hole, less the mean in the perfect cell. The O were drawn at random. In, Ga and Zn count as bonded to O within 2.65, 2.35 and 2.5 Å, and to H within 2.45, 2.2 and 2.25, and H to O within 1.3.", "film's_making": "The film is modelled by 7 cubic, periodic and stoichiometric cells of 162 atoms, with no surface and no hydrogen of their own. A learned potential cooled each from a melt, at 10 K/ps from 1,900 to 700 K, at no pressure. 3 more of this film's cells were dropped for beginning to crystallise. r²SCAN relaxed the cells to zero pressure, though a cube keeps a shear stress of about 1 GPa, and aged them: it put a vacancy (neutral, and +2) or a proton at each O, or a hydride beside each metal atom, relaxed, undid that and relaxed again, and kept any form that was over 0.04 eV lower with no O–O or metal–metal bond. A wider search can still find lower ones. A sputtered or ALD film isn't made so, and its structure may differ.", "known_errors": "At three sites in r²SCAN with a whole hole, a 3×3×3 mesh in place of the four k-points changed the cross-section by 1% on average, and moved the edge and peaks by at most 0.1 eV, though a faint peak can come or go. No larger cell was tried, and no second code has repeated a spectrum.", "lab_check": "Six measured peaks of crystalline β-Ga₂O₃, In₂O₃ and Mg(OH)₂ were compared with our nearest ones. On the scale that we had fixed beforehand, from the highest peaks of ZnO and MgO, r²SCAN's with a whole hole were 1.0 eV off on average, or 30% of the peaks' spacing, which misses our bar of 15%. That matched different peaks of MgO, so after seeing the spectra we set the scale here on ZnO alone. On it the miss is 0.5 eV (15%) with a whole hole in either functional, which is no fresh test. Half a hole does as well on the oxides, but gives no separate first peak in the hydroxide. The heights weren't checked, and we found no measured spectrum of a film like these or of a defect.", "series": "O K edges: perfect cells of amorphous In–Ga–Zn oxide (In:Ga:Zn = 2:1:3)", "cell": {"name": "cell 3", "atoms": "In24 Ga12 Zn36 O90", "side_Å": 12.69, "film's_density_g/cm³": 6.06}, "atoms": [{"O": "atom 99", "neighbours_(and_how_many_O_each_metal_has)": "Ga at 1.85 Å (4 O), Zn at 1.99 Å (4 O), Zn at 2.05 Å (4 O), Zn at 2.06 Å (4 O)", "initial-state_shift_in_r²SCAN_eV": 0.65, "cross-section_in_Mb_at_every_0.5_eV_from_528_eV": {"r²SCAN, whole hole": "0.00 0.00 0.00 0.00 0.00 0.00 0.00 0.02 0.06 0.16 0.35 0.64 0.83 0.93 1.16 1.42 1.32 1.02 0.98 1.12 1.00 0.77 0.69 0.62 0.53 0.47 0.37 0.30 0.27 0.26 0.26 0.27 0.30 0.32 0.31 0.30 0.30 0.30 0.31 0.31 0.31"}, "peaks_in_eV_(and_Mb)": {"r²SCAN, whole hole": "535.6 (1.44), 537.5 (1.13)", "r²SCAN, half a hole": "535.6 (1.37), 537.4 (1.48), 544.1 (0.38)", "LAK, whole hole": "535.6 (1.39), 537.5 (1.08)"}, "edge_eV": {"r²SCAN, whole hole": 532.78, "r²SCAN, half a hole": 532.74, "LAK, whole hole": 532.74}, "mean_energy_eV": {"r²SCAN, whole hole": 538.36, "r²SCAN, half a hole": 538.73, "LAK, whole hole": 538.32}}, {"O": "atom 113", "neighbours_(and_how_many_O_each_metal_has)": "Ga at 1.91 Å (4 O), Zn at 2.02 Å (4 O), Zn at 2.07 Å (4 O), In at 2.21 Å (6 O)", "initial-state_shift_in_r²SCAN_eV": 0.18, "cross-section_in_Mb_at_every_0.5_eV_from_528_eV": {"r²SCAN, whole hole": "0.00 0.00 0.00 0.00 0.00 0.00 0.02 0.06 0.15 0.32 0.54 0.85 1.15 1.22 1.06 0.89 0.83 0.94 1.02 0.88 0.77 0.79 0.70 0.54 0.47 0.44 0.41 0.39 0.35 0.31 0.31 0.30 0.29 0.28 0.27 0.28 0.30 0.34 0.38 0.37 0.38"}, "peaks_in_eV_(and_Mb)": {"r²SCAN, whole hole": "534.3 (1.23), 536.9 (1.02)", "r²SCAN, half a hole": "534.5 (1.13), 536.7 (1.22), 538.3 (1.12)", "LAK, whole hole": "534.3 (1.24), 536.9 (0.96)"}, "edge_eV": {"r²SCAN, whole hole": 532.32, "r²SCAN, half a hole": 532.39, "LAK, whole hole": 532.29}, "mean_energy_eV": {"r²SCAN, whole hole": 538.32, "r²SCAN, half a hole": 538.64, "LAK, whole hole": 538.29}}, {"O": "atom 123", "neighbours_(and_how_many_O_each_metal_has)": "Ga at 1.84 Å (4 O), Zn at 2.03 Å (4 O), In at 2.17 Å (6 O), In at 2.20 Å (6 O)", "initial-state_shift_in_r²SCAN_eV": -0.01, "cross-section_in_Mb_at_every_0.5_eV_from_528_eV": {"r²SCAN, whole hole": "0.00 0.00 0.00 0.00 0.00 0.00 0.01 0.05 0.12 0.25 0.51 0.83 1.05 1.04 0.85 0.66 0.55 0.63 0.84 1.00 0.93 0.78 0.71 0.67 0.71 0.70 0.63 0.57 0.52 0.49 0.44 0.36 0.33 0.37 0.39 0.34 0.31 0.31 0.33 0.33 0.33"}, "peaks_in_eV_(and_Mb)": {"r²SCAN, whole hole": "534.2 (1.08), 537.6 (1.01), 540.2 (0.72), 544.8 (0.39)", "r²SCAN, half a hole": "534.3 (1.02), 537.9 (1.09), 544.4 (0.49)", "LAK, whole hole": "534.2 (1.03), 537.6 (0.97), 540.3 (0.70), 544.8 (0.38)"}, "edge_eV": {"r²SCAN, whole hole": 532.5, "r²SCAN, half a hole": 532.42, "LAK, whole hole": 532.44}, "mean_energy_eV": {"r²SCAN, whole hole": 538.85, "r²SCAN, half a hole": 539.18, "LAK, whole hole": 538.85}}, {"O": "atom 133", "neighbours_(and_how_many_O_each_metal_has)": "Zn at 1.88 Å (3 O), In at 2.07 Å (5 O), In at 2.15 Å (5 O), Zn at 2.22 Å (5 O)", "initial-state_shift_in_r²SCAN_eV": 0.32, "cross-section_in_Mb_at_every_0.5_eV_from_528_eV": {"r²SCAN, whole hole": "0.00 0.00 0.00 0.00 0.00 0.01 0.04 0.12 0.31 0.63 0.95 1.07 0.99 0.92 0.87 0.75 0.63 0.60 0.59 0.53 0.52 0.53 0.50 0.49 0.49 0.49 0.52 0.53 0.55 0.61 0.63 0.53 0.46 0.44 0.40 0.36 0.35 0.33 0.31 0.30 0.31"}, "peaks_in_eV_(and_Mb)": {"r²SCAN, whole hole": "533.4 (1.07), 542.8 (0.64)", "r²SCAN, half a hole": "534.4 (1.11), 542.6 (0.75)", "LAK, whole hole": "533.4 (1.06), 542.8 (0.63)"}, "edge_eV": {"r²SCAN, whole hole": 531.87, "r²SCAN, half a hole": 531.67, "LAK, whole hole": 531.79}, "mean_energy_eV": {"r²SCAN, whole hole": 538.61, "r²SCAN, half a hole": 538.77, "LAK, whole hole": 538.55}}, {"O": "atom 95", "neighbours_(and_how_many_O_each_metal_has)": "Ga at 1.86 Å (4 O), Zn at 1.96 Å (4 O), Zn at 2.05 Å (4 O), In at 2.26 Å (6 O)", "initial-state_shift_in_r²SCAN_eV": 0.58, "cross-section_in_Mb_at_every_0.5_eV_from_528_eV": {"r²SCAN, whole hole": "0.00 0.00 0.00 0.00 0.00 0.00 0.01 0.03 0.10 0.25 0.51 0.81 1.03 1.08 1.05 0.97 0.84 0.76 0.79 0.91 0.93 0.82 0.67 0.57 0.56 0.58 0.56 0.48 0.41 0.38 0.34 0.36 0.35 0.31 0.29 0.29 0.29 0.30 0.35 0.39 0.38"}, "peaks_in_eV_(and_Mb)": {"r²SCAN, whole hole": "534.4 (1.08), 537.8 (0.94)", "r²SCAN, half a hole": "534.7 (1.11), 537.8 (1.17)", "LAK, whole hole": "534.3 (1.06), 537.8 (0.88), 540.6 (0.57)"}, "edge_eV": {"r²SCAN, whole hole": 532.51, "r²SCAN, half a hole": 532.42, "LAK, whole hole": 532.41}, "mean_energy_eV": {"r²SCAN, whole hole": 538.6, "r²SCAN, half a hole": 538.91, "LAK, whole hole": 538.56}}, {"O": "atom 85", "neighbours_(and_how_many_O_each_metal_has)": "Ga at 1.83 Å (4 O), Zn at 1.91 Å (4 O), In at 2.08 Å (5 O)", "initial-state_shift_in_r²SCAN_eV": -0.08, "cross-section_in_Mb_at_every_0.5_eV_from_528_eV": {"r²SCAN, whole hole": "0.00 0.00 0.00 0.00 0.00 0.01 0.05 0.12 0.24 0.38 0.55 0.72 0.83 0.86 1.02 1.18 0.94 0.68 0.65 0.73 0.84 0.86 0.77 0.60 0.48 0.42 0.37 0.36 0.39 0.43 0.40 0.34 0.35 0.37 0.36 0.34 0.36 0.37 0.36 0.35 0.35"}, "peaks_in_eV_(and_Mb)": {"r²SCAN, whole hole": "535.4 (1.18), 538.3 (0.87), 542.6 (0.43)", "r²SCAN, half a hole": "535.4 (1.11), 538.4 (1.08), 542.2 (0.55), 544.2 (0.45)", "LAK, whole hole": "535.4 (1.14), 538.4 (0.83), 542.7 (0.42)"}, "edge_eV": {"r²SCAN, whole hole": 532.06, "r²SCAN, half a hole": 531.96, "LAK, whole hole": 532.03}, "mean_energy_eV": {"r²SCAN, whole hole": 538.6, "r²SCAN, half a hole": 538.85, "LAK, whole hole": 538.57}}, {"O": "atom 87", "neighbours_(and_how_many_O_each_metal_has)": "Zn at 1.90 Å (4 O), In at 2.08 Å (5 O), In at 2.15 Å (6 O), In at 2.28 Å (6 O)", "initial-state_shift_in_r²SCAN_eV": 0.08, "cross-section_in_Mb_at_every_0.5_eV_from_528_eV": {"r²SCAN, whole hole": "0.00 0.00 0.00 0.00 0.00 0.01 0.05 0.14 0.32 0.56 0.85 1.00 0.94 0.83 0.76 0.82 0.84 0.68 0.54 0.50 0.49 0.55 0.63 0.64 0.61 0.56 0.50 0.44 0.42 0.45 0.46 0.43 0.41 0.41 0.41 0.44 0.46 0.45 0.39 0.35 0.33"}, "peaks_in_eV_(and_Mb)": {"r²SCAN, whole hole": "533.6 (1.00), 535.8 (0.85), 539.3 (0.65), 542.9 (0.46), 546.1 (0.46)", "r²SCAN, half a hole": "533.7 (0.97), 535.8 (1.01), 539.7 (0.78), 542.5 (0.57), 545.8 (0.55)", "LAK, whole hole": "533.5 (0.94), 535.7 (0.83), 539.1 (0.60), 542.8 (0.45), 546.0 (0.46)"}, "edge_eV": {"r²SCAN, whole hole": 531.83, "r²SCAN, half a hole": 531.7, "LAK, whole hole": 531.71}, "mean_energy_eV": {"r²SCAN, whole hole": 538.74, "r²SCAN, half a hole": 538.85, "LAK, whole hole": 538.72}}, {"O": "atom 143", "neighbours_(and_how_many_O_each_metal_has)": "Ga at 1.82 Å (4 O), Zn at 1.90 Å (4 O), In at 2.21 Å (6 O), In at 2.63 Å (6 O)", "initial-state_shift_in_r²SCAN_eV": 0.24, "cross-section_in_Mb_at_every_0.5_eV_from_528_eV": {"r²SCAN, whole hole": "0.00 0.00 0.00 0.00 0.00 0.00 0.01 0.06 0.18 0.39 0.67 1.00 1.12 0.99 0.86 0.78 0.75 0.74 0.72 0.71 0.75 0.74 0.67 0.60 0.54 0.50 0.47 0.45 0.39 0.37 0.36 0.35 0.34 0.35 0.35 0.37 0.40 0.37 0.35 0.35 0.33"}, "peaks_in_eV_(and_Mb)": {"r²SCAN, whole hole": "533.9 (1.12), 538.2 (0.76), 546.0 (0.40)", "r²SCAN, half a hole": "535.0 (1.02), 538.1 (0.98), 545.6 (0.46)", "LAK, whole hole": "533.8 (1.09), 538.2 (0.72), 546.0 (0.39)"}, "edge_eV": {"r²SCAN, whole hole": 532.19, "r²SCAN, half a hole": 532.1, "LAK, whole hole": 532.12}, "mean_energy_eV": {"r²SCAN, whole hole": 538.59, "r²SCAN, half a hole": 538.83, "LAK, whole hole": 538.54}}], "mean_spectrum_of_those_atoms": {"cross-section_in_Mb_at_every_0.5_eV_from_528_eV": {"r²SCAN, whole hole": "0.00 0.00 0.00 0.00 0.00 0.01 0.02 0.08 0.18 0.37 0.62 0.86 0.99 0.98 0.95 0.93 0.84 0.76 0.77 0.80 0.78 0.73 0.67 0.59 0.55 0.52 0.48 0.44 0.41 0.41 0.40 0.37 0.35 0.36 0.35 0.34 0.35 0.35 0.35 0.34 0.34", "r²SCAN, half a hole": "0.00 0.00 0.00 0.00 0.01 0.02 0.05 0.12 0.23 0.38 0.56 0.75 0.89 0.96 1.00 0.99 0.93 0.90 0.93 0.97 0.98 0.94 0.86 0.78 0.73 0.68 0.61 0.56 0.54 0.52 0.48 0.45 0.44 0.43 0.41 0.41 0.40 0.40 0.39 0.38 0.39", "LAK, whole hole": "0.00 0.00 0.00 0.00 0.00 0.01 0.03 0.09 0.21 0.39 0.64 0.86 0.97 0.95 0.93 0.90 0.80 0.72 0.73 0.76 0.74 0.70 0.63 0.56 0.53 0.50 0.46 0.42 0.40 0.40 0.39 0.36 0.35 0.35 0.34 0.33 0.34 0.34 0.34 0.34 0.34"}, "peaks_in_eV_(and_Mb)": {"r²SCAN, whole hole": "534.1 (1.00), 537.6 (0.80)", "r²SCAN, half a hole": "535.1 (1.01), 537.8 (0.98)", "LAK, whole hole": "534.1 (0.98), 537.6 (0.76)"}, "edge_eV": {"r²SCAN, whole hole": 532.2, "r²SCAN, half a hole": 532.09, "LAK, whole hole": 532.14}, "mean_energy_eV": {"r²SCAN, whole hole": 538.59, "r²SCAN, half a hole": 538.85, "LAK, whole hole": 538.55}}, "run_times": ["r²SCAN ground state, with core levels and field gradients, in VASP (162 atoms): 637 s on 16 vCPUs (Intel Xeon).", "r²SCAN single point with a core hole, and its absorption at that density, in VASP, 8 runs (162 atoms): 1,459 to 3,822 s each on 16 vCPUs (AMD EPYC, Intel Xeon).", "r²SCAN single point with half a core hole, and its absorption at that density, in VASP, 8 runs (162 atoms): 1,849 to 3,015 s each on 16 vCPUs (AMD EPYC, Intel Xeon).", "LAK single point with a core hole, and its absorption at that density, in VASP, 8 runs (162 atoms): 1,954 to 2,472 s each on 16 vCPUs (AMD EPYC, Intel Xeon).", "LAK ground state, with core levels and field gradients, in VASP (162 atoms): 962 s on 16 vCPUs (AMD EPYC)."]}